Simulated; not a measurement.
{"formula": "Sr2HoSbO6", "space_group": "P2_1/c", "property": "band gap under pressure", "method": {"name": "r²SCAN, from cells of slightly less and more volume with the shape and atoms relaxed, at 0 K", "program": "our DFT code", "known_error": "In our tests of r²SCAN on nine mostly stiff crystals without moments, the gap's dE/d ln V was on average 1.0 eV from the measured one and its dE/dP 7 meV per GPa, though a soft crystal's error per GPa can be many times that; none of those tests used our PAW files with 4f in the core."}, "notes": ["With 4f held in the core, the band edges are those of the other electrons, and the real crystal may have a 4f level between them.", "The slopes leave out spin–orbit coupling, which can change them.", "The remaining notes are on the crystal's structure and ground state.", "Ho is calculated as trivalent, with its 4f electrons held in the core, so their moment and levels are left out. Its PAW file is pslibrary's, regenerated with an added f projector that was set by agreement with VASP.", "The gap in r²SCAN is usually too narrow, but the 4f levels that are left out, above all Pr's and Tb's, can really lie inside a wide gap, and make the real one narrower still.", "The ground state's values with spin–orbit coupling are our DFT code's without it, plus the changes that VASP finds in r²SCAN, since our DFT code can't add it with our PAW files that hold 4f electrons in the core."], "caution": "The crystal's structure or ground state is in some doubt; see the notes after the results.", "values": {"gap_slope_with_pressure_meV_per_GPa": 68.0, "gap_slope_with_log_volume_eV": -10.1, "least_direct_gap_slope_with_log_volume_eV": -10.2, "hydrostatic_bulk_modulus_GPa": 149}, "structure": {"cell": {"a": 5.804, "b": 5.847, "c": 10.051, "beta": 125.07}, "sites": [["Sr", "4e", 0.2578, 0.0315, 0.7505], ["Ho", "2a", 0, 0, 0], ["Sb", "2d", 0.5, 0, 0.5], ["O", "4e", 0.1905, 0.0187, 0.2642], ["O", "4e", 0.2675, 0.7023, 0.038], ["O", "4e", 0.3406, 0.228, 0.04]], "relaxed_in": "r²SCAN", "starting_structure": "a calculated one from the Materials Project"}, "ground_state": {"method": "r²SCAN", "program": "our DFT code", "energy_above_hull_meV_per_atom": 0, "band_gap_eV": 4.72, "band_gap_with_spin_orbit_eV": 4.72, "magnetic_order_without_4f_moments": "none"}, "notes_on_the_results": {"notes": ["With 2% less and more volume (steps of 0.02 in ln V), and the shape and atoms relaxed, the pressure changes by +3.11 and −2.85 GPa, which is a bulk modulus of 149 GPa. Each 1% of volume changes a by 0.31%, b by 0.34% and c by 0.33%, and the angles too.", "The r²SCAN gap changes by +205 meV when squeezed and by −201 meV when stretched, so dE/d ln V is −10.13 eV and dE/dP is 68.0 meV per GPa.", "The least direct gap changes by +205 meV when squeezed and by −202 meV when stretched, so its dE/d ln V is −10.19 eV and its dE/dP is 68.4 meV per GPa.", "The remaining notes are on the crystal's structure and ground state.", "Learned potentials relaxed some other structures of this formula and put them higher, and DFT didn't calculate them, so one may still be lower."]}, "run_times": {"this_property": ["Our DFT code, r²SCAN relaxation in a fixed cell, 7 runs (20 atoms, 150 k-points): from 15 s (1 step) to 36 s (4 steps) on 16 vCPUs (AMD EPYC), summing to 2.8 min.", "Our DFT code, r²SCAN single point with band energies, 3 runs (20 atoms, 36 k-points, bands at 59 k-points): 11 to 14 s each on 16 vCPUs (AMD EPYC), summing to 37 s.", "Together these used 54 vCPU-minutes."]}}